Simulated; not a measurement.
{"formula": "BaPt5", "space_group": "P6/mmm", "property": "electron–phonon coupling and superconductivity", "method": {"name": "Harmonic phonons and their coupling to the electrons by linear response in PBEsol, with spin–orbit coupling, and then the isotropic Eliashberg equations, with an assumed μ* of 0.13, the conventional value (arXiv:cond-mat/9604124), which we take at the phonons' root mean square energy", "program": "dft", "known_error": "In our tests on 11 heavy superconductors it gave 0.4 to 3.4 times the measured transition temperatures, and typically 0.8 times."}, "notes": ["The mesh of phonons stands for a supercell 11 Å wide. The electrons' smearing of 0.4 eV, with which the phonons were calculated, can hide a weak charge-density wave. For the sums over the Fermi surface, the phonons and their coupling were interpolated onto a much denser mesh.", "A transition temperature of zero means that none was found down to 0.1 K.", "It's in PBEsol since the DFT code's linear response in r²SCAN doesn't take spin–orbit coupling."], "caution": "Some of these results are doubtful; see the notes after them.", "structure": {"cell": {"a": 5.572, "c": 4.323}, "sites": [["Ba", "1a", 0, 0, 0], ["Pt", "2c", "1/3", "2/3", 0], ["Pt", "3g", 0.5, 0, 0.5]], "relaxed_in": "r²SCAN", "starting_structure": "a calculated one from the Materials Project"}, "values": {"electron_phonon_coupling_lambda": 0.27, "lambda_by_the_element_that_moves": {"Ba": 0.03, "Pt": 0.24}, "three_lowest_branches_share_of_lambda_percent": 32, "most_strongly_coupled_share_of_the_zone_that_gives_half_of_lambda_percent": 44, "superconducting_temperature_K": 0.0, "superconducting_temperature_at_other_mu_star_K": {"0.10": 0, "0.16": 0}, "superconducting_temperature_anisotropic_K": 0.0, "sommerfeld_coefficient_with_phonon_enhancement_mJ_per_K2_per_mol_of_formula_units": 8.4, "states_of_both_spins_at_fermi_level_per_eV_per_atom": 0.47, "plasma_energy_eV": 3.7, "root_mean_square_fermi_speed_1e6_m_per_s": 0.46, "coupling_weighted_logarithmic_mean_phonon_energy_meV": 10, "coupling_weighted_root_mean_square_phonon_energy_meV": 12, "lambda_times_mean_square_phonon_energy_meV2": 40, "phonon_energy_below_which_half_of_lambda_lies_meV": 10, "highest_phonon_energy_meV": 27}, "ground_state": {"method": "r²SCAN", "program": "dft", "energy_above_hull_meV_per_atom": 0, "magnetic_order": "none"}, "notes_on_the_results": {"notes": ["The values aren't for the structure given, but for the one to which it relaxes again in PBEsol without spin–orbit coupling, where its volume is 2.5% smaller.", "The density of states is averaged over much less than 0.1 eV, and a mean over that range differs from it.", "With an eighth of the points on the mesh for the Fermi surface, λ comes out 15% higher. That is usually mostly the coarser mesh's own error, and no error bar. The density of states on the mesh for the Fermi surface is 3% above the converged one, so λ is probably about as much too high. The figure that is given for the states at the Fermi level is the converged one, and not the mesh's. The phonons' own mesh wasn't refined. At q = (0, 0, 0.5) and q = (0.5, 0, 0.5) in the reciprocal axes of the cell that is given, where a distortion would double the primitive cell, the phonons are merely interpolated, so an instability there could be missed."]}, "run_times": {"this_property": ["PBEsol single point, 2 runs (6 atoms): 4 s (96 k-points) and 12 s (972 k-points) on 4 vCPUs (AMD EPYC).", "PBEsol relaxation, 2 runs (6 atoms): 13 s (441 k-points, 6 steps) and 13 s (972 k-points, 4 steps) on 4 vCPUs (AMD EPYC).", "PBEsol+SOC DFPT electron–phonon coupling with its ground state, Boltzmann resistivity and Eliashberg equations (6 atoms, 324 k-points, 12-point q-mesh, 6,144-point fine k- and q-mesh): 49 min on 60 vCPUs (AMD EPYC).", "Together these used 49 vCPU-hours."]}}